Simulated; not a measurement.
{"formula": "MnPd2Cu", "space_group": "Fm-3m", "property": "magnetic ground state among collinear orders", "method": {"name": "r²SCAN", "program": "dft", "known_error": "On metals of V to Ni other than oxides and halides in our tests, it told rightly whether a magnet has a net moment or is an antiferromagnet in 82 of 96, made strong magnets' net moments 14% too large on average, and gave moments to 13 of 22 that have no magnetic order. Its competing phases and elements may have used any of our builds. Put on one zero, their energies agreed within 0.13 meV per atom in nine of ten, but about one magnetic run in fifty ended in another state."}, "notes": ["The moments are spins alone, and a site's is that within a sphere whose radius is about 0.4 of its atom's shortest bond.", "Moments that are too large can reverse the polarisation's sign, as they do in iron.", "In our tests r²SCAN made most magnetic metals' net moments too large, a few by over half. A weak moment can be several times too large, and even a large one may not be real."], "caution": "Some of these results are doubtful; see the notes after them.", "structure": {"cell": {"a": 6.08}, "sites": [["Mn", "4a", 0, 0, 0], ["Pd", "8c", 0.25, 0.25, 0.25], ["Cu", "4b", 0.5, 0.5, 0.5]], "relaxed_in": "r²SCAN", "starting_structure": "a calculated one from the Open Quantum Materials Database"}, "values": {"magnetic_order": "ferromagnetic", "kind_of_order_is_decided_in_this_method": true, "net_moment_μB_per_formula_unit": 4.64, "magnetisation_T": 0.96, "site_moments_μB": {"Mn": 4.12, "Pd": 0.2}, "spin_polarisation_at_fermi_level_percent": -10, "list_of_orders": [{"order": "spins opposed in 2/3 of the Mn–Mn pairs at 4.30 Å and none at 6.08 Å", "energy_meV_per_magnetic_atom": -6.5}, {"order": "spins opposed in half of the Mn–Mn pairs at 4.30 Å and all at 6.08 Å", "energy_meV_per_magnetic_atom": -1.9}, {"order": "parallel spins", "energy_meV_per_magnetic_atom": 0}, {"order": "spins opposed in 2/3 of the Mn–Mn pairs at 4.30 Å and 1/3 at 6.08 Å", "energy_meV_per_magnetic_atom": 2.9}]}, "ground_state": {"method": "r²SCAN", "program": "dft", "energy_above_hull_meV_per_atom": 14}, "notes_on_the_results": {"notes": ["By their coarse meshes of k-points, the list's energies can be several meV off.", "The polarisation is averaged over about 0.1 eV, and is negative since it favours the minority spin.", "The crystal lies 14 meV per atom above another structure of this formula, one from OQMD in space group P4/mmm.", "This is the lowest state found from four collinear starts. The list's distances and energies, per Mn, are from rougher runs with fewer k-points, on the structure relaxed from parallel spins. With the two compared states relaxed and with the full k-points, the best other state lies 7.2 meV per Mn higher."]}}